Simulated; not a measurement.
{"formula": "CaFeSi", "space_group": "P4/nmm", "property": "magnetic moments under pressure", "method": {"name": "r²SCAN, from cells of slightly less and more volume with the shape and atoms relaxed, at 0 K", "program": "dft", "known_error": "In our tests of r²SCAN on three strongly magnetic metals, the net moment's fall with pressure was within 12% of the measured one in two of them, but three times too small in YFe₂, and in 29 crystals whose d ln m/d ln V was 1 or more, another meta-GGA found no magnetic order in half, and typically differed by a factor of two in the rest."}, "notes": ["The remaining notes are on the crystal's structure and ground state.", "r²SCAN puts the magnetic metals Cr, Fe and Co too low in energy beside many of their compounds, so one that has been made can seem unstable, most of all where that element is among its competing phases.", "r²SCAN can give a metal moments that are too large, or that the real one lacks, and can choose the wrong order."], "caution": "The crystal's structure or ground state is in some doubt; see the notes after the results.", "values": {"log_moment_slope_with_log_volume": 0.66, "hydrostatic_bulk_modulus_GPa": 62.1}, "structure": {"origin_choice": 2, "cell": {"a": 4.133, "c": 6.747}, "sites": [["Ca", "2c", 0.25, 0.25, 0.3273], ["Fe", "2a", 0.75, 0.25, 0], ["Si", "2c", 0.25, 0.25, 0.8124]], "relaxed_in": "r²SCAN", "starting_structure": "a calculated one, made by putting other elements into a structure from the Materials Project or the Crystallography Open Database and relaxing it with the learned potential PET-OMat"}, "ground_state": {"method": "r²SCAN", "program": "dft", "energy_above_hull_meV_per_atom": 50, "magnetic_order": "antiferromagnetic"}, "notes_on_the_results": {"notes": ["With 2% less and more volume (steps of 0.02 in ln V), and the shape and atoms relaxed, in the same magnetic order, the pressure changes by +1.30 and −1.19 GPa, which is a bulk modulus of 62.1 GPa. Each 1% of volume changes a by 0.25% and c by 0.49%.", "The integral of the spin density's size, which is 1.00 μB per atom, changes by −1.36% when squeezed and by +1.27% when stretched, so d ln m/d ln V is 0.66.", "The remaining notes are on the crystal's structure and ground state.", "In its magnetic order, a distortion strains the crystal by up to 1.4%, which is averaged out in the structure that is given."]}, "run_times": {"this_property": ["r²SCAN relaxation in a fixed cell, 8 runs (12 atoms, 432 k-points, spin-polarised): from 12 s (2 steps) to 49 s (4 steps) on 16 vCPUs, summing to 3.6 min."]}}